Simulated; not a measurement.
{"formula": "Cr3Ga", "space_group": "Pm-3n", "property": "relaxed structure and ground state", "method": {"name": "r²SCAN", "program": "ABINIT 10.8.3", "in_general": "The crystal is relaxed with density functional theory in ABINIT, a plane-wave PAW code, using r²SCAN, a meta-GGA functional, with spin. DFT starts from a learned potential's guess (PET-MAD or PET-OMat) where that lies near the starting structure, and from the starting structure too where the guess goes far. A few collinear magnetic orders are tried wherever a moment survives, and the relaxation keeps the starting symmetry unless such an order lowers it. All this is at 0 K, for perfectly ordered crystals, without zero-point energy, spin–orbit coupling, a Hubbard U or long-range dispersion forces. ABINIT's PAW files are the JTH set, which was made with PBE.", "caveats": ["In our tests r²SCAN made most magnetic metals' net moments too large, a few by over half. A weak moment can be several times too large, and even a large one may not be real.", "r²SCAN puts the magnetic metals Cr, Fe and Co too low in energy beside many of their compounds, so one that has been made can seem unstable, most of all where that element is among its competing phases. In our tests, the formation energies of CoSb, Co₂P, Zr₂Co, HfCo₂, FeGe, FeSi and Cr₃Si lay about 0.1 to 0.2 eV per atom above measured ones, but those of Pt's alloys with Cr or Fe (CrPt₃, FePt, FePt₃ and Fe₃Pt) lay about as far below."]}, "notes": ["r²SCAN puts the magnetic metals Cr, Fe and Co too low in energy beside many of their compounds, so one that has been made can seem unstable, most of all where that element is among its competing phases. In our tests, the formation energies of CoSb, Co₂P, Zr₂Co, HfCo₂, FeGe, FeSi and Cr₃Si lay about 0.1 to 0.2 eV per atom above measured ones, but those of Pt's alloys with Cr or Fe (CrPt₃, FePt, FePt₃ and Fe₃Pt) lay about as far below.", "In our tests r²SCAN made most magnetic metals' net moments too large, a few by over half. A weak moment can be several times too large, and even a large one may not be real."], "values": {"volume_Å3_per_atom": 14.41, "density_g_per_cm3": 6.5, "formation_energy_eV_per_atom": -0.014, "band_gap_eV": 0.0, "magnetic_order": "antiferromagnetic", "net_spin_moment_μB_per_formula_unit": 0.0, "largest_atomic_spin_moment_μB": 2.98}, "structure": {"cell": {"a": 4.867}, "sites": [["Cr", "6c", 0.25, 0, 0.5], ["Ga", "2a", 0, 0, 0]], "relaxed_in": "r²SCAN", "starting_structure": "a measured one from the Crystallography Open Database", "before_relaxation": {"space_group": "Pm-3n", "cell": {"a": 4.652}, "sites": [["Cr", "6c", 0.25, 0, 0.5], ["Ga", "2a", 0, 0, 0]]}}, "measured": ["Measured at an unlisted temperature: a = 4.652 Å (Girgis, Journal of the Less-Common Metals 65, 1, 1979; COD 1524415). The relaxed volume is 14.5% larger."], "notes_on_the_results": {"notes": ["Relaxed Cr₃Ga: space group Pm-3n, 8 atoms in the primitive cell, 14.41 Å³ per atom, 6.50 g/cm³", "Neighbours: Cr has 10 Cr (2 at 2.43 and 8 at 2.98 Å) and 4 Ga at 2.72 Å. Ga has 12 Cr at 2.72 Å [icosahedron].", "Formation energy: −0.014 eV per atom, from antiferromagnetic bcc Cr (space group Im-3m) and α-Ga (space group Cmce).", "Magnetism: antiferromagnetic, with no net moment. Spins are opposed in all of the Cr–Cr pairs at 2.43 Å and in half at 2.98 Å. The spins form alternating (111) layers, 1.4 Å apart. The moments within atomic spheres, whose radii are about 0.4 of each atom's shortest bond and so grow with it, are Cr ±2.98 μB.", "This is the lowest state found from 18 collinear starts. On the structure relaxed from parallel spins, rougher runs with fewer k-points give the states these energies in meV per Cr, by the share of Cr–Cr pairs that are opposed: this order (all at 2.28 Å, half at 2.79 Å and none at 4.55 Å), −62; all at 2.28 Å and 2/3 at 4.55 Å (1.6 μB on only 1/3 of the Cr), −18.2; all at 2.28 Å and none at 4.55 Å (1.5 μB on only 1/3 of the Cr), −13.6; half at 2.28 Å, all at 2.79 Å and 2/3 at 4.55 Å (0.5 μB on only 2/3 of the Cr), −0.2; no moments, 0. With each relaxed and with the full k-points, this state lies 209 meV per Cr below the state without moments. The list leaves out further states, from −33 up.", "This order strains the crystal by up to 0.2% and shifts atoms by up to 0.09 Å, which is averaged out in the structure above.", "Band gap (r²SCAN): none, so it is a metal. The density of states at the Fermi level, averaged over about 0.1 eV, is 0.42 per eV per atom."]}, "run_times": {"this_calculation": ["ABINIT, r²SCAN single point, 23 runs: from 79 s (8 atoms, 256 k-points, light settings) to 2.4 h (16 atoms, 128 k-points, spin-polarised, light settings) on 16 vCPUs, summing to 6.5 h.", "The learned potential PET-OMat, finite-difference Hessian to precondition DFT's relaxation, 9 runs: from 7 s (8 atoms) to 12 s (16 atoms) on 4 vCPUs, summing to 87 s.", "ABINIT, r²SCAN relaxation, 9 runs: from 3.1 min (8 atoms, 256 k-points, 2 steps) to 1.7 h (16 atoms, 175 k-points, spin-polarised, 6 steps) on 16 vCPUs (AMD EPYC), summing to 5.5 h.", "ABINIT, r²SCAN single point, with its SCF unconverged, 2 runs (8 atoms, 256 k-points, spin-polarised, light settings): 64 to 92 min each on 16 vCPUs (AMD EPYC).", "ABINIT, check of an input that wasn't run, unfinished: 1 s on 16 vCPUs (AMD EPYC).", "ABINIT, r²SCAN single point with band energies (8 atoms, 500 k-points, bands at 125 k-points, spin-polarised): 12 min on 16 vCPUs (AMD EPYC).", "Together these used 238 vCPU-hours."]}}